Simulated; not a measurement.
{"formula": "Co8In", "space_group": "I4/mmm", "property": "plasma frequency and Fermi velocity", "method": {"name": "r²SCAN", "program": "The DFT code and BoltzTraP2 26.3.1", "known_error": "In our tests on 28 metals, its plasma frequencies missed the measured ones by 13% in the median and were mostly too high, most of all in the magnets Fe and FeSn, at 1.7 and 2.6 times the measured."}, "notes": ["BoltzTraP2 interpolated the bands from 1170 irreducible k-points. The sums over the Fermi surface are at 300 K, without spin–orbit coupling. The plasma frequency is Drude's, unscreened. All electrons are taken to have one mean free path λ, which isn't calculated. Correlations that make electrons heavier are left out.", "These are the figures of the magnetic order that is given, and can change much with that order.", "The remaining notes are on the crystal's structure and ground state.", "r²SCAN puts the magnetic metals Cr, Fe and Co too low in energy beside many of their compounds, so one that has been made can seem unstable, most of all where that element is among its competing phases.", "r²SCAN can give a metal moments that are too large, or that the real one lacks, and can choose the wrong order."], "structure": {"cell": {"a": 7.682, "c": 3.601}, "sites": [["Co", "8h", 0.3201, 0.3201, 0], ["Co", "8i", 0.3447, 0, 0], ["In", "2a", 0, 0, 0]], "relaxed_in": "r²SCAN", "starting_structure": "a calculated one from the Alexandria database"}, "values": {"plasma_frequency_eV": 5.36, "rms_fermi_velocity_1e5_m_per_s": 4.78, "resistivity_times_mean_free_path_1e-16_ohm_m2": 11.1, "lowest_plasma_frequency_eV": 4.94, "highest_plasma_frequency_eV": 6.1, "resistivity_times_mean_free_path_along_best_axis_1e-16_ohm_m2": 7.01, "resistivity_times_mean_free_path_along_worst_axis_1e-16_ohm_m2": 15.6, "spin_polarisation_of_current_percent": 70}, "ground_state": {"method": "r²SCAN", "program": "dft", "energy_above_hull_meV_per_atom": 99, "magnetic_order": "ferromagnetic"}, "notes_on_the_results": {"notes": ["The plasma frequency is 4.94 eV in the ab plane and 6.10 along c, with a root mean square of 5.36.", "The resistivity times λ is 15.6 × 10⁻¹⁶ Ω m² in the ab plane and 7.01 along c, with a harmonic mean of 11.1.", "The mean plasma frequency is 4.94 eV for the majority spin and 2.08 eV for the minority spin, which add in squares. In these sums the two spins have 0.13 and 0.43 states per eV and atom, with root-mean-square velocities of 9.04 and 2.12 × 10⁵ m/s. With one relaxation time, the current's spin polarisation is 70%, in favour of the majority spin."]}, "run_times": {"this_property": ["r²SCAN single point with band energies, 10 runs (9 atoms, 1,029 k-points, spin-polarised): from 11 s (bands at 78 k-points) to 37 s (bands at 320 k-points) on 16 vCPUs, summing to 4.0 min.", "BoltzTraP2, band interpolation and Boltzmann transport, 4 runs (9 atoms): from 32 s (17 bands, 78 irreducible k-points) to 43 s (17 bands, 1,170 irreducible k-points) on 4 vCPUs (AMD EPYC), summing to 2.3 min.", "Together these used 73 vCPU-minutes."]}}